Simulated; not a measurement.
{"formula": "PbIn2Br4", "space_group": "C2/m", "property": "electric field gradients and quadrupole couplings", "method": {"name": "r²SCAN+rVV10", "program": "dft", "known_error": "In our tests on 74 crystals, 83 quadrupole couplings of various elements lay typically 10% from the measured ones, and within 25% four times in five, though small ones can be far off."}, "notes": ["The gradients are for atoms at rest. Vzz is the tensor's principal value of largest size. A coupling is the size of eQVzz/h, for the isotope's tabulated quadrupole moment Q (Stone, IAEA, INDC(NDS)-0833, 2021). A site's number counts its element's sites in the structure's order.", "Spin–orbit coupling is left out, which can move the gradients at and beside Pb and In. In our tests it moved some heavy elements' by next to nothing, and Bi's in Bi₂Se₃ by over half.", "We haven't compared a gradient at Pb with measurement, so the known error doesn't cover it.", "The remaining notes are on the crystal's structure and ground state.", "Without spin–orbit coupling, the gap in r²SCAN+rVV10 of a compound of Pb, Bi or Po can be far wider than the real one, as it is in PbTe and Bi₂Te₃.", "With spin–orbit coupling a gap in r²SCAN+rVV10 is usually too narrow, so it needn't be nearer the real one than the gap without."], "caution": "The crystal's structure or ground state is in some doubt; see the notes after the results.", "values": {"sites": {"Pb": {"Vzz_1e21_V_per_m2": 9.36, "asymmetry": 0.07}, "In": {"Vzz_1e21_V_per_m2": -1.91, "asymmetry": 0.16, "isotope": "115In", "quadrupole_coupling_size_MHz": 35.6, "highest_NQR_line_MHz": 5.93}, "Br1": {"Vzz_1e21_V_per_m2": 9.28, "asymmetry": 0.53, "Vzz_axis": "towards a neighbouring Pb", "isotope": "79Br", "quadrupole_coupling_size_MHz": 69.3, "highest_NQR_line_MHz": 36.2}, "Br2": {"Vzz_1e21_V_per_m2": -14.7, "asymmetry": 0.39, "Vzz_axis": "at 75° to its shortest bond (to Pb)", "isotope": "79Br", "quadrupole_coupling_size_MHz": 110, "highest_NQR_line_MHz": 56.1}}}, "structure": {"cell": {"a": 12.45, "b": 4.558, "c": 9.286, "beta": 119.43}, "sites": [["Pb", "2a", 0, 0, 0], ["In", "4i", 0.3493, 0, 0.3626], ["Br", "4i", 0.0977, 0, 0.369], ["Br", "4i", 0.317, 0, 0.911]], "relaxed_in": "r²SCAN+rVV10", "starting_structure": "a calculated one from the Alexandria database"}, "ground_state": {"method": "r²SCAN+rVV10", "program": "dft", "energy_above_hull_meV_per_atom": 41, "magnetic_order": "none"}, "notes_on_the_results": {"notes": ["By Löwdin's projections, Br1's p orbital along the axis of Vzz holds 1.72 electrons, and the two across it 1.82 each on average; Br2's p orbital along the axis of Vzz holds 1.89 electrons, and the two across it 1.74 each on average. These counts move charge from anions to cations, so they compare only between sites with like neighbours, and to about 0.03 electron. In our tests an imbalance of under 0.2 electron followed the gradient poorly.", "The remaining notes are on the crystal's structure and ground state.", "The crystal's relaxation moved far from the starting structure."]}, "run_times": {"this_property": ["r²SCAN+rVV10 single point with electric field gradients (7 atoms, 180 k-points): 27 s on 4 vCPUs (Intel Xeon).", "r²SCAN+rVV10 single point (7 atoms, 180 k-points): 26 s on 4 vCPUs (Intel Xeon).", "Together these used 3.5 vCPU-minutes."]}}